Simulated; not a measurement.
{"material": "amorphous Si₁O₁.₄₅N₀.₃₆ on monolayer MoS₂", "family": "amorphous insulators on monolayer channels", "design": {"channel": "MoS2", "host": "Si", "guest": "Si", "share": 0.3, "nitrogen": 0.2}, "what": "one periodic stack of amorphous Si₁O₁.₄₅N₀.₃₆ and monolayer MoS₂, with two interfaces", "formula": "Mo12H8N18O71S24Si47", "method": "A stack is periodic, with one perfect trigonal prismatic sheet of 12 formula units between the two faces of a film of the insulator. The film was melted and quenched alone by the learned potential PET-MAD, with every mass set to 25 u, and four hydrogens on each face, which extra anions balance (two H₂O in an oxide). Restraints kept it within 21 Å, the anions apart, and each hydrogen on an anion near its face. That potential, with D3's dispersion, laid the sheet on the film and set the stack's height. Then r²SCAN+rVV10 relaxed its atoms for up to about eight steps at Γ, and r²SCAN at one other k-point lined up the sheet and the film's middle by the potentials at their atoms. The insulator's edges are medians over 6 cells of the glass alone, which PET-MAD quenched and r²SCAN relaxed. They are from PBE0 with 1/ε∞ of exact exchange, in one snapshot of PET-MAD's zero-point and 300 K vibrations. The sheet is cut from the 2H crystal, as r²SCAN+rVV10 relaxes that. Its edges are the free sheet's in HSE06, each moved as spin–orbit coupling moves r²SCAN's. The code is our DFT code, but for the crystal, the spin–orbit shifts and the glass's ε∞, which are VASP's.", "check_against_measurements": {"summary": "This method failed its check, against 20 barriers for holes by photoemission on MoS₂ and WS₂ of one or more layers. A change of insulator was 1.31 eV off (root mean square), where 0.5 was allowed and predicting no change gives 1.28. The values were 1.0 eV off, and the worst, one each of TiO₂ and ZnO, 2.5 eV. Three changes of channel on silica were 0.95 eV off, against 0.57. Six conduction edges by internal photoemission were from 0.4 eV too low to 1.4 eV too high. These figures are from before hydrogen was tethered to the anions in the melt. The channel's gap, which the barrier for electrons subtracts, is unchecked, as are the density, the permittivity and the bonds.", "properties": {}}, "caveats": ["The barriers rest on the dipoles of the film's faces, which the potential and the assumed amount of hydrogen set, and the standard errors leave that out. The potential feels no long-range field, and nothing keeps a film unpolarised. So a stack's barriers are for the film's middle, between faces whose own can differ by 2 eV. An insulator that is grown on a sheet may meet it quite differently, and its screening of the sheet's gap isn't included.", "A stack has a gap if r²SCAN gives it over 0.3 eV at its one k-point. The others are averaged in, and the mean is unsound if they are the majority.", "By our own rule, a cell is partly crystallised if its cations' strongest Bragg peak is over half a perfect crystal's. Glassy ones have 0.15 to 0.4 of it, and some lie between.", "The hybrid's gaps of these glasses can miss those of real films by about 2 eV either way. Silica's is 9.9 eV against a measured 8.9 (Afanas'ev and Stesmans, 2000).", "The quick quench leaves defects in some films, such as molecules of water, or silicon with under four anions."], "against_photoemission": "This very pair wasn't compared. In the check's SiO₂ on monolayer MoS₂, the insulator's conduction edge over the channel's valence edge is 1.41 eV above one group's measured value. In the check's SiO₂ on multilayer MoS₂, the insulator's conduction edge over the channel's valence edge is 0.97 eV above one group's measured value. Nitrogen moves the valence edge, and this design may miss by another amount.", "this_stack": {"electron_barrier_ev": 3.167, "hole_barrier_ev": 2.138, "r2scan_gap_at_one_k_point_ev": 1.394}, "mean_of_all_stacks": {"electron_barrier_ev": 2.884, "hole_barrier_ev": 2.424, "percent_with_a_gap": 75.0}, "partly_crystallised": false, "strongest_bragg_peak_of_the_cations": 0.314, "closest_pair_across_without_hydrogen": {"atoms": "S–O", "angstrom": 2.97}, "hydrogens_on_no_anion": 0, "quench_ps": 13.8, "structure_from_learned_potential": {"lattice_angstrom": [[11.0, 0.0, 0.0], [-5.5, 9.526, 0.0], [0.0, 0.0, 28.198]], "sites_fractional": [["Mo", 0.1741, 0.6592, 0.0532], ["S", 0.8412, 0.327, 0.9975], ["S", 0.8391, 0.326, 0.1077], ["Mo", 0.3411, 0.9926, 0.0524], ["S", 0.0072, 0.6595, 0.9979], ["S", 0.0063, 0.6599, 0.1079], ["Mo", 0.1742, 0.159, 0.0525], ["S", 0.8407, 0.8259, 0.9971], ["S", 0.841, 0.8265, 0.1072], ["Mo", 0.3418, 0.4922, 0.0535], ["S", 0.0075, 0.1602, 0.9974], ["S", 0.0063, 0.1595, 0.1072], ["Mo", 0.5074, 0.8258, 0.0525], ["S", 0.176, 0.4916, 0.9992], ["S", 0.174, 0.4925, 0.1087], ["Mo", 0.5076, 0.3257, 0.0525], ["S", 0.1742, 0.9923, 0.9973], ["S", 0.1745, 0.9924, 0.1076], ["Mo", 0.674, 0.6593, 0.0524], ["S", 0.3412, 0.3267, 0.9976], ["S", 0.3409, 0.3245, 0.1078], ["Mo", 0.84, 0.9922, 0.0521], ["S", 0.5065, 0.6585, 0.9977], ["S", 0.5087, 0.6606, 0.1076], ["Mo", 0.6733, 0.1593, 0.0522], ["S", 0.3404, 0.8251, 0.9976], ["S", 0.3415, 0.8272, 0.1079], ["Mo", 0.8397, 0.493, 0.0527], ["S", 0.507, 0.1593, 0.9972], ["S", 0.5074, 0.1593, 0.1075], ["Mo", 0.0073, 0.8262, 0.0524], ["S", 0.6736, 0.4926, 0.9973], ["S", 0.6732, 0.4927, 0.1077], ["Mo", 0.007, 0.3261, 0.0529], ["S", 0.6733, 0.9923, 0.9972], ["S", 0.6738, 0.9933, 0.1073], ["O", 0.7684, 0.2792, 0.2883], ["N", 0.1063, 0.3565, 0.5128], ["Si", 0.614, 0.236, 0.3117], ["O", 0.571, 0.2253, 0.8057], ["Si", 0.3162, 0.5161, 0.3971], ["O", 0.3813, 0.4696, 0.6977], ["O", 0.4384, 0.6088, 0.7788], ["O", 0.0591, 0.7541, 0.5383], ["O", 0.2103, 0.1955, 0.4742], ["Si", 0.0108, 0.8306, 0.7909], ["O", 0.9041, 0.1671, 0.2463], ["O", 0.6485, 0.3066, 0.7148], ["O", 0.8294, 0.3911, 0.5346], ["Si", 0.4253, 0.9058, 0.2998], ["Si", 0.1078, 0.0479, 0.5022], ["O", 0.6568, 0.9119, 0.3944], ["Si", 0.9915, 0.2157, 0.538], ["N", 0.8775, 0.0931, 0.861], ["O", 0.5236, 0.294, 0.2844], ["Si", 0.2055, 0.3268, 0.3184], ["Si", 0.0685, 0.6026, 0.4019], ["Si", 0.8894, 0.3756, 0.5869], ["O", 0.8349, 0.5968, 0.5882], ["O", 0.8063, 0.0982, 0.3345], ["O", 0.132, 0.4401, 0.7205], ["O", 0.7677, 0.8278, 0.4587], ["N", 0.0472, 0.3312, 0.3177], ["Si", 0.7274, 0.7188, 0.5013], ["Si", 0.0039, 0.662, 0.5868], ["Si", 0.1982, 0.5506, 0.8613], ["Si", 0.2585, 0.9883, 0.7371], ["N", 0.0311, 0.9018, 0.4649], ["O", 0.9787, 0.0671, 0.5265], ["N", 0.1935, 0.8972, 0.7885], ["Si", 0.4976, 0.5435, 0.7407], ["O", 0.9154, 0.4628, 0.3937], ["Si", 0.8133, 0.9311, 0.8358], ["Si", 0.8774, 0.5869, 0.7675], ["N", 0.6769, 0.7846, 0.311], ["O", 0.0879, 0.7332, 0.3691], ["O", 0.2114, 0.4464, 0.6287], ["O", 0.9486, 0.9203, 0.8186], ["O", 0.5112, 0.0677, 0.3153], ["Si", 0.802, 0.7758, 0.703], ["O", 0.37, 0.6236, 0.8632], ["N", 0.2881, 0.5001, 0.2915], ["Si", 0.9075, 0.9066, 0.4267], ["O", 0.048, 0.06, 0.2045], ["Si", 0.9934, 0.7321, 0.4856], ["O", 0.7473, 0.4719, 0.7987], ["N", 0.0533, 0.5362, 0.5858], ["O", 0.1117, 0.0493, 0.6313], ["O", 0.0772, 0.5925, 0.2935], ["O", 0.2713, 0.3661, 0.3713], ["O", 0.1068, 0.3799, 0.8542], ["Si", 0.4805, 0.3718, 0.572], ["O", 0.1339, 0.022, 0.7238], ["O", 0.287, 0.7224, 0.6335], ["Si", 0.2383, 0.836, 0.6456], ["O", 0.955, 0.7567, 0.2976], ["O", 0.6847, 0.3485, 0.8867], ["Si", 0.9183, 0.028, 0.2397], ["O", 0.4791, 0.6331, 0.385], ["Si", 0.2236, 0.409, 0.6822], ["Si", 0.3713, 0.2439, 0.2578], ["N", 0.6522, 0.8156, 0.832], ["O", 0.5087, 0.4103, 0.7595], ["O", 0.8527, 0.2477, 0.7143], ["O", 0.7003, 0.3581, 0.4541], ["Si", 0.479, 0.7273, 0.8208], ["O", 0.315, 0.4778, 0.4521], ["Si", 0.7165, 0.338, 0.8314], ["N", 0.809, 0.3649, 0.6359], ["N", 0.3776, 0.2488, 0.6071], ["O", 0.3111, 0.977, 0.6143], ["O", 0.3943, 0.1389, 0.7386], ["O", 0.37, 0.4083, 0.5322], ["Si", 0.763, 0.3291, 0.4072], ["Si", 0.2616, 0.8059, 0.8196], ["Si", 0.8811, 0.2253, 0.2965], ["N", 0.3763, 0.3659, 0.2217], ["Si", 0.7357, 0.6648, 0.5971], ["Si", 0.4603, 0.5792, 0.548], ["O", 0.4403, 0.8079, 0.3397], ["O", 0.8841, 0.8301, 0.3753], ["Si", 0.7342, 0.4374, 0.5046], ["Si", 0.5669, 0.7828, 0.358], ["N", 0.7616, 0.8946, 0.2202], ["O", 0.3312, 0.0949, 0.2332], ["Si", 0.2196, 0.5814, 0.6001], ["O", 0.0714, 0.7604, 0.6332], ["O", 0.2596, 0.8471, 0.8758], ["O", 0.8475, 0.3081, 0.8273], ["N", 0.8995, 0.743, 0.7425], ["Si", 0.8613, 0.8301, 0.3183], ["O", 0.2429, 0.2142, 0.2973], ["O", 0.9059, 0.5043, 0.7256], ["Si", 0.0524, 0.0524, 0.6826], ["O", 0.8982, 0.2276, 0.5783], ["Si", 0.2565, 0.0854, 0.5993], ["N", 0.5583, 0.5489, 0.5896], ["Si", 0.7924, 0.0684, 0.3908], ["O", 0.0018, 0.2174, 0.7811], ["Si", 0.1499, 0.5124, 0.3187], ["Si", 0.0937, 0.743, 0.3118], ["O", 0.5848, 0.3703, 0.5319], ["Si", 0.5354, 0.2769, 0.7552], ["N", 0.8087, 0.6188, 0.4902], ["O", 0.172, 0.6338, 0.818], ["Si", 0.3841, 0.5036, 0.2446], ["Si", 0.6155, 0.8103, 0.255], ["O", 0.4196, 0.8362, 0.8056], ["O", 0.3465, 0.6243, 0.5612], ["N", 0.5105, 0.6575, 0.2247], ["Si", 0.2409, 0.3519, 0.4897], ["O", 0.7761, 0.7827, 0.5552], ["O", 0.1333, 0.576, 0.9095], ["O", 0.6405, 0.6792, 0.7213], ["N", 0.1926, 0.5626, 0.3792], ["O", 0.2561, 0.8547, 0.2943], ["O", 0.5165, 0.885, 0.2575], ["O", 0.5578, 0.6547, 0.5027], ["O", 0.9689, 0.6793, 0.8145], ["O", 0.7789, 0.1912, 0.4169], ["O", 0.7855, 0.7351, 0.6479], ["O", 0.1955, 0.0369, 0.5454], ["O", 0.9456, 0.9801, 0.2914], ["O", 0.0904, 0.2237, 0.6913], ["O", 0.8876, 0.9519, 0.6968], ["Si", 0.003, 0.281, 0.7301], ["O", 0.925, 0.06, 0.4144], ["Si", 0.8034, 0.3595, 0.6928], ["O", 0.0671, 0.6595, 0.455], ["O", 0.6528, 0.2999, 0.3649], ["O", 0.2702, 0.882, 0.7004], ["Si", 0.9604, 0.2548, 0.8328], ["H", 0.1159, 0.1572, 0.1984], ["H", 0.2369, 0.0415, 0.2211], ["H", 0.7421, 0.8964, 0.1851], ["H", 0.5621, 0.6381, 0.1986], ["H", 0.8071, 0.0885, 0.8855], ["H", 0.3121, 0.9447, 0.8843], ["H", 0.165, 0.6748, 0.9138], ["H", 0.7616, 0.3914, 0.9087]]}, "structure_after_r2scan": {"lattice_angstrom": [[11.0, 0.0, 0.0], [-5.5, 9.526, 0.0], [0.0, 0.0, 28.198]], "sites_fractional": [["Mo", 0.2549, 0.6999, 0.0517], ["S", 0.92, 0.3662, 0.996], ["S", 0.9212, 0.3668, 0.1067], ["Mo", 0.4208, 0.0329, 0.0517], ["S", 0.088, 0.7013, 0.997], ["S", 0.0875, 0.7001, 0.107], ["Mo", 0.255, 0.2005, 0.051], ["S", 0.9217, 0.8671, 0.9956], ["S", 0.9201, 0.8664, 0.1065], ["Mo", 0.4214, 0.5326, 0.0515], ["S", 0.088, 0.2006, 0.9956], ["S", 0.0884, 0.2013, 0.1059], ["Mo", 0.5874, 0.8665, 0.0513], ["S", 0.2563, 0.5338, 0.9965], ["S", 0.2545, 0.5326, 0.1071], ["Mo", 0.5874, 0.3662, 0.0511], ["S", 0.2546, 0.033, 0.996], ["S", 0.2542, 0.0341, 0.1069], ["Mo", 0.7549, 0.7002, 0.0508], ["S", 0.4214, 0.3669, 0.9956], ["S", 0.4214, 0.3658, 0.1066], ["Mo", 0.9211, 0.0334, 0.051], ["S", 0.5873, 0.6997, 0.9958], ["S", 0.5889, 0.7, 0.1063], ["Mo", 0.754, 0.2001, 0.0515], ["S", 0.4205, 0.8663, 0.9961], ["S", 0.4213, 0.8665, 0.1071], ["Mo", 0.9208, 0.5331, 0.0514], ["S", 0.5869, 0.1987, 0.9961], ["S", 0.5874, 0.2002, 0.107], ["Mo", 0.0875, 0.8674, 0.0516], ["S", 0.7546, 0.5328, 0.9957], ["S", 0.7539, 0.5333, 0.1065], ["Mo", 0.0879, 0.3674, 0.051], ["S", 0.7538, 0.0334, 0.9959], ["S", 0.7547, 0.0336, 0.1065], ["O", 0.7481, 0.2686, 0.2878], ["N", 0.0864, 0.3473, 0.5136], ["Si", 0.5949, 0.2272, 0.3119], ["O", 0.5534, 0.2153, 0.807], ["Si", 0.297, 0.507, 0.3975], ["O", 0.3612, 0.4581, 0.6986], ["O", 0.4176, 0.5975, 0.7792], ["O", 0.0382, 0.7442, 0.5389], ["O", 0.1892, 0.1854, 0.4744], ["Si", 0.9913, 0.8185, 0.7911], ["O", 0.8857, 0.1576, 0.2466], ["O", 0.6284, 0.2957, 0.7157], ["O", 0.8089, 0.3826, 0.5349], ["Si", 0.4063, 0.8978, 0.3003], ["Si", 0.0871, 0.0386, 0.5029], ["O", 0.6369, 0.9033, 0.3946], ["Si", 0.9708, 0.2065, 0.5384], ["N", 0.8532, 0.0801, 0.8604], ["O", 0.5049, 0.2857, 0.2847], ["Si", 0.1859, 0.3187, 0.3179], ["Si", 0.0497, 0.5946, 0.4023], ["Si", 0.8676, 0.3655, 0.5872], ["O", 0.8138, 0.5871, 0.5889], ["O", 0.7867, 0.0889, 0.3346], ["O", 0.1115, 0.4279, 0.7213], ["O", 0.7475, 0.8193, 0.4592], ["N", 0.0277, 0.3229, 0.3178], ["Si", 0.7062, 0.7096, 0.5018], ["Si", 0.9828, 0.6526, 0.5875], ["Si", 0.1776, 0.5333, 0.8616], ["Si", 0.2392, 0.9774, 0.7384], ["N", 0.0107, 0.8926, 0.4655], ["O", 0.9577, 0.0575, 0.5271], ["N", 0.1736, 0.8839, 0.7893], ["Si", 0.4776, 0.5318, 0.7416], ["O", 0.8972, 0.4546, 0.393], ["Si", 0.7919, 0.9176, 0.8358], ["Si", 0.8587, 0.5759, 0.7672], ["N", 0.657, 0.7761, 0.3111], ["O", 0.0698, 0.7256, 0.3695], ["O", 0.1902, 0.436, 0.6295], ["O", 0.928, 0.9069, 0.8192], ["O", 0.4914, 0.0592, 0.3164], ["Si", 0.7824, 0.7647, 0.7035], ["O", 0.3493, 0.6088, 0.8642], ["N", 0.267, 0.4909, 0.2908], ["Si", 0.8873, 0.8976, 0.4271], ["O", 0.0271, 0.0501, 0.2038], ["Si", 0.9722, 0.7227, 0.4861], ["O", 0.7275, 0.4615, 0.798], ["N", 0.0313, 0.526, 0.5868], ["O", 0.0936, 0.0371, 0.6328], ["O", 0.0577, 0.5845, 0.294], ["O", 0.2532, 0.3586, 0.3706], ["O", 0.0889, 0.3633, 0.8528], ["Si", 0.4594, 0.3619, 0.5719], ["O", 0.114, 0.0115, 0.7257], ["O", 0.2655, 0.7115, 0.6344], ["Si", 0.2176, 0.826, 0.646], ["O", 0.9356, 0.7479, 0.298], ["O", 0.6748, 0.3456, 0.8867], ["Si", 0.8993, 0.0183, 0.24], ["O", 0.4598, 0.6244, 0.3855], ["Si", 0.204, 0.3983, 0.6827], ["Si", 0.3534, 0.2368, 0.2578], ["N", 0.6306, 0.8006, 0.8337], ["O", 0.4876, 0.3984, 0.7609], ["O", 0.8323, 0.2356, 0.7135], ["O", 0.6831, 0.3505, 0.4541], ["Si", 0.4577, 0.7137, 0.8219], ["O", 0.2951, 0.4666, 0.4521], ["Si", 0.7006, 0.3299, 0.8312], ["N", 0.7842, 0.3528, 0.6359], ["N", 0.3587, 0.2389, 0.6074], ["O", 0.2911, 0.9656, 0.6142], ["O", 0.375, 0.1276, 0.7403], ["O", 0.3492, 0.3988, 0.5326], ["Si", 0.7454, 0.3215, 0.4072], ["Si", 0.2384, 0.7903, 0.8208], ["Si", 0.8619, 0.2161, 0.2966], ["N", 0.3625, 0.3613, 0.222], ["Si", 0.7146, 0.655, 0.5974], ["Si", 0.4392, 0.57, 0.5485], ["O", 0.4202, 0.7983, 0.3398], ["O", 0.8633, 0.8212, 0.3757], ["Si", 0.7143, 0.429, 0.5047], ["Si", 0.5471, 0.7739, 0.3583], ["N", 0.7431, 0.884, 0.2205], ["O", 0.3133, 0.0877, 0.2331], ["Si", 0.198, 0.5709, 0.6008], ["O", 0.0505, 0.7509, 0.634], ["O", 0.2326, 0.8278, 0.8772], ["O", 0.8315, 0.2998, 0.826], ["N", 0.8813, 0.7316, 0.7425], ["Si", 0.8412, 0.8208, 0.3186], ["O", 0.2225, 0.2058, 0.2964], ["O", 0.8863, 0.4915, 0.7258], ["Si", 0.0332, 0.0404, 0.6837], ["O", 0.8766, 0.2179, 0.5785], ["Si", 0.2376, 0.0753, 0.5998], ["N", 0.5371, 0.5392, 0.5898], ["Si", 0.773, 0.0596, 0.391], ["O", 0.9782, 0.2011, 0.7803], ["Si", 0.13, 0.5043, 0.3191], ["Si", 0.0748, 0.7353, 0.3122], ["O", 0.5642, 0.3618, 0.5316], ["Si", 0.5164, 0.2662, 0.7564], ["N", 0.7878, 0.6101, 0.4905], ["O", 0.1499, 0.6178, 0.8191], ["Si", 0.3666, 0.4972, 0.2448], ["Si", 0.5962, 0.8027, 0.2552], ["O", 0.3972, 0.8218, 0.8074], ["O", 0.325, 0.6141, 0.5618], ["N", 0.4889, 0.652, 0.2238], ["Si", 0.2202, 0.3417, 0.4901], ["O", 0.7549, 0.7733, 0.5557], ["O", 0.1091, 0.5506, 0.9105], ["O", 0.6213, 0.6663, 0.7222], ["N", 0.1735, 0.554, 0.3795], ["O", 0.2373, 0.8468, 0.2945], ["O", 0.4991, 0.8793, 0.2579], ["O", 0.5365, 0.6462, 0.5033], ["O", 0.9497, 0.6667, 0.8146], ["O", 0.7604, 0.1831, 0.417], ["O", 0.7639, 0.7252, 0.6483], ["O", 0.1743, 0.0276, 0.5461], ["O", 0.9266, 0.9712, 0.2918], ["O", 0.0706, 0.212, 0.6915], ["O", 0.8682, 0.9409, 0.6978], ["Si", 0.9821, 0.2684, 0.7298], ["O", 0.9055, 0.0514, 0.4148], ["Si", 0.782, 0.3475, 0.6927], ["O", 0.0458, 0.65, 0.4554], ["O", 0.6353, 0.2923, 0.3648], ["O", 0.25, 0.8727, 0.7008], ["Si", 0.94, 0.2411, 0.8321], ["H", 0.0934, 0.1476, 0.1972], ["H", 0.2181, 0.0334, 0.2218], ["H", 0.7237, 0.8855, 0.1854], ["H", 0.542, 0.6336, 0.1979], ["H", 0.7831, 0.0762, 0.8848], ["H", 0.2741, 0.9249, 0.886], ["H", 0.1349, 0.6478, 0.9155], ["H", 0.7545, 0.4079, 0.9058]]}, "definitions": "The barrier for holes is the channel's valence edge less the insulator's, and that for electrons is the insulator's conduction edge less the channel's. By our own rule, the glass's valence edge passes over one filled level for every 20 anions, which in oxides usually puts it 0.2 to 0.7 eV under the highest, and with nitrogen can put it further. Its conduction edge passes over up to as many empty levels that are spread over fewer than ten atoms.", "run_times": ["r²SCAN and HSE06 on the channel in our DFT code, 2 runs (3 to 12 atoms): 8 to 30 s each on 16 vCPUs (AMD EPYC, Intel Xeon).", "melt, quench and vibrations of the glass with PET-MAD, 6 runs (121 atoms): 1,526 to 1,768 s each on 4 vCPUs (Intel Xeon).", "r²SCAN relaxation of the glass in our DFT code, 6 runs (121 atoms): 119 to 493 s each on 16 vCPUs (AMD EPYC, Intel Xeon).", "levels of the glass in our DFT code, once with HSE06 and twice with dielectric-dependent PBE0, 6 runs (121 atoms): 172 to 542 s each on 16 vCPUs (AMD EPYC, Intel Xeon).", "melt and quench of the film with PET-MAD, 16 runs (144 atoms): 1,155 to 2,619 s each on 4 vCPUs (AMD EPYC, Intel Xeon).", "relaxation of the sheet on the film with PET-MAD and D3, 16 runs (180 atoms): 398 to 888 s each on 4 vCPUs (AMD EPYC).", "r²SCAN+rVV10 relaxation of the stack in our DFT code, 16 runs (180 atoms): 59 to 148 s each on 16 vCPUs (AMD EPYC, Intel Xeon)."]}